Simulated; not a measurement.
{"formula": "CoGeTe", "space_group": "Pbca", "property": "point defect", "of": {"defect": "Co vacancy"}, "method": {"name": "r²SCAN supercell at one k-point, searched from several starting structures in PBEsol, corrected for its size, and set against HSE06's band edges", "program": "VASP 6.6.1, with our DFT code for the band edges and the permittivity, and pydefect 0.10.1 for the correction"}, "caution": "Some of these results are doubtful; see the notes after them.", "structure": {"cell": {"a": 6.168, "b": 6.208, "c": 11.128}, "sites": [["Co", "8c", 0, 0.1105, 0.1108], ["Ge", "8c", 0.1631, 0.2256, 0.9315], ["Te", "8c", 0.1184, 0.0093, 0.6755]], "relaxed_in": "r²SCAN", "starting_structure": "a calculated one from the Materials Project"}, "values": {"host_band_gap_eV": 0.79, "stable_charges": [1, 0], "transition_levels": [{"charges": "+1/0", "above_valence_band_eV": 0.31, "below_conduction_band_eV": 0.49}], "formation_energy_with_fermi_level_at_valence_band_top_eV": {"+1": 1.55, "0": 1.86, "-1": 3.01}, "formation_energy_with_fermi_level_in_mid_gap_eV": 1.86, "growth_for_these_energies": {"favours_the_defect": "most", "chemical_potentials_from_elements_at_0_K_eV": {"Co": -0.08}, "in_equilibrium_with": ["the phases into which the crystal would decompose, in its place", "solid CoGe (structure by analogy)", "solid CoTe₂ from the Materials Project", "solid Co₂Ge₃Te₃ from the Materials Project"]}, "unpaired_electrons": {"+1": 0, "0": 1}, "capture_of_a_carrier": {"charge_before": 1, "captures": "electron", "zero_phonon_line_eV": 0.49, "relaxation_energy_eV": 0.05, "mean_phonon_energy_meV": null, "huang_rhys_factor": null, "classical_barrier_to_nonradiative_capture_eV": null, "emission_peak_if_radiative_eV": 0.44, "emission_width_at_300_K_eV": 0.11}}, "ground_state": {"method": "r²SCAN", "program": "our DFT code", "energy_above_hull_meV_per_atom": 18, "magnetic_order": "none"}, "notes_on_the_results": {"notes": ["Charges from +3 to −1 were calculated, in a supercell of 96 atoms whose images lie 12.4 Å apart. There, at one mean-value k-point, away from Γ, VASP relaxed ten defect structures with PBEsol, and then, with r²SCAN, the best at each charge that the defect held. A relaxation stops, often at its first step in the second functional, once it is predicted to gain under 4 meV more in the first or 8 meV in the second, and that gain is counted. One that runs out of steps may have up to 50 meV left. The size correction (after Kumagai and Oba) uses a static permittivity of 31 to 33 by axis, from our DFT code's perturbation theory with r²SCAN. That functional gives this crystal a direct gap of only 0.34 eV, so the permittivity is a rough one, from a coarse k-mesh that avoids the points of high symmetry.", "Aligned by the mean electrostatic potential, HSE06's valence-band top lies 0.23 eV below r²SCAN's, and its conduction-band bottom 0.33 eV above r²SCAN's, whose gap is 0.23 eV with the supercell's settings. These values leave out spin–orbit coupling, which hardly changes the ground state's gap. Unless it is said below, a deep level stays put while those edges move, so its depth changes by that edge's shift.", "No negative state was found to be stable in the gap (though the crossing (0/−1) lies only 0.36 eV inside the conduction band).", "At a charge of +1, its 3 nearest Ge (at first 2.36 Å away) move about 0.1 Å outwards, its 3 nearest Te (at first 2.57 to 2.60 Å away) move by under 0.05 Å on average, and its nearest Co (at first 2.82 Å away) moves by under 0.05 Å on average. At a charge of 0, with one unpaired electron, its 3 nearest Ge (at first 2.36 Å away) move about 0.05 Å outwards, its 3 nearest Te (at first 2.57 to 2.60 Å away) move by under 0.05 Å on average, and its nearest Co (at first 2.82 Å away) moves by under 0.05 Å on average.", "These energies put the crystal 18 meV per atom above its competing phases of other formulas, which is within the functional's error, so it is taken as level with them, which narrows the chemical potentials' range or fixes them.", "At a charge of +1 the defect can capture an electron from the conduction-band bottom, which frees 0.49 eV. The atoms then move, by 0.9 amu^½ Å in mass-weighted distance, and give 0.05 eV to phonons, so the emission peaks at 0.44 eV. They relax too little within the cell for the phonons' energy to be told from noise, but by a classical estimate the band is 0.11 eV wide at half its height at 300 K. As it came, that energy is 22 meV, for a Huang–Rhys factor of 2.0, which is only for information. The two states' parabolas cross 1.1 eV up, which is the classical barrier to capture without light. Any error in HSE06's gap passes into these energies. With so little relaxation the barrier can't be told from noise either. In our tests in GaN, this method's emission peaks were 0.15 to 0.9 eV too low.", "At a charge of −1, where it isn't stable, the last carriers may be the band's own, which only so small a cell holds near the defect. HSE06 may make the gap of a non-magnetic compound of Co far too wide, as it does pyrite's by over 1 eV, so levels may lie nearer one edge or both than is given. The edges' error also passes into the formation energies of charged states, and of those with a shallow or localised carrier.", "The remaining notes are on the crystal's structure and ground state.", "The ground state's band edges weren't searched for again with spin–orbit coupling, so its gap with that may be too wide.", "In r²SCAN, a gap as narrow as this crystal's is often half the real one, or less."], "on_the_method": {"known_error": "This sort of defect wasn't checked systematically, but donors' levels deeper than 0.1 eV were 0.4 eV from measured ones on average, and anion vacancies' 0.6 eV; formation energies were 0.5 eV off for Schottky and Frenkel pairs, nearly all in halides, and a like calculation of neutral oxygen vacancies was 0.8 eV off."}}, "run_times": {"this_property": ["Our DFT code, r²SCAN single point (24 atoms, 24 k-points): 14 s on 4 vCPUs (AMD EPYC).", "Our DFT code, HSE06 single point with band energies, 3 runs (24 atoms, 54 k-points): from 6.4 min (bands at 4 k-points) to 9.2 min (bands at 10 k-points) on 32 vCPUs (AMD EPYC), summing to 24 min.", "Our DFT code, HSE06 single point (24 atoms, 54 k-points): 3.9 min on 32 vCPUs (AMD EPYC).", "Our DFT code, r²SCAN single point with band energies (24 atoms, 75 k-points, bands at 4 k-points): 10 s on 16 vCPUs (AMD EPYC).", "Our DFT code, r²SCAN DFPT permittivity and Born charges with their ground state (24 atoms, 18 k-points): 14 min on 16 vCPUs (AMD EPYC).", "Our DFT code, r²SCAN DFPT Γ-point phonons with their ground state (24 atoms, 18 k-points): 1.7 h on 16 vCPUs (AMD EPYC).", "pydefect, finite-size charge corrections, 11 runs: 2 to 3 s each on 4 vCPUs, summing to 28 s.", "Its runs, timed or not, include those on the perfect crystal, and any on an element, but not those behind its hull of competing phases."]}}